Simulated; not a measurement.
{"formula": "ScIr3Si7", "space_group": "R-3c", "property": "orbital make-up of the electronic states", "method": {"name": "r²SCAN, with Löwdin's projections of the states", "program": "our DFT code", "known_error": "In our tests on 61 crystals, our DFT code and VASP agreed within 0.05 eV on a centre and 1 point on a share nine times in ten, but another choice of orbitals often changes a share by 10 to 60% of itself, and typically moves a centre by 0.1 eV, or by 0.3 for an early metal's d and 0.7 for a metal's p."}, "notes": ["Our DFT code projects the states on free atoms' orbitals, made orthogonal by Löwdin's method, and our own script averages over energy, so counts and shares are approximate.", "A shell's centre is the mean energy of the middle 80% of its filled states, over all its element's atoms, and its marks are the means around their 10% and 90% points. Its count includes its share of the bonds, so a formally empty shell has one too.", "Energies are from the Fermi level, and states are counted down to −12 eV, or −17 for Sc 3d and Si 3p. A shell may have gaps between its marks, so its centre is a mean and needn't be a level. Weight in a distant band can pull a mark far out, and the centre too.", "Densities of states are of both spins, and are converged to about 5%, except beside narrow peaks and in dips. Those at the Fermi level are averaged over about 0.1 eV, so beside a steep edge they take in its tail.", "The rest of the states lies in shells that aren't named, such as most elements' outer s, or in no orbital, as between the atoms. Most metals' empty p shells aren't projected on, so their neighbours' counts and shares take in part of that weight.", "The d shell of Sc is wide enough to take in part of the neighbours' states, so its weight in the filled states and at the Fermi level can be too high.", "These states are calculated without spin–orbit coupling, which would split Ir 5d."], "structure": {"cell": {"a": 7.522, "c": 19.907}, "sites": [["Sc", "6b", 0, 0, 0], ["Ir", "18e", 0.3238, 0, 0.25], ["Si", "6a", 0, 0, 0.25], ["Si", "36f", 0.0119, 0.2011, 0.1376]], "relaxed_in": "r²SCAN", "starting_structure": "a measured one from the Crystallography Open Database"}, "values": {"filled_shells": {"Sc 3d": {"electrons_per_atom": 1.8, "centre_eV": -3.55, "lower_mark_eV": -8.1, "upper_mark_eV": -1.5}, "Ir 5d": {"electrons_per_atom": 8.0, "centre_eV": -4.85, "lower_mark_eV": -7.6, "upper_mark_eV": -2.7}, "Si 3p": {"electrons_per_atom": 2.7, "centre_eV": -5.62, "lower_mark_eV": -10.8, "upper_mark_eV": -1.9}}, "states_at_the_fermi_level_per_eV_per_atom": 0.037, "mean_states_per_eV_per_atom_in_ranges_from_the_fermi_level": {"−1.5 to 0 eV": 0.11, "−0.3 to 0 eV": 0.022, "0 to 0.3 eV": 0.18, "0 to 1.5 eV": 0.51}, "shares_at_the_fermi_level_percent": {"Si 3p": 34, "Sc 3d": 22, "Ir 5d": 21, "the rest": 22}, "states_at_the_fermi_level_per_eV_per_atom_of_its_element": {"Sc 3d": 0.091, "Ir 5d": 0.029, "Si 3p": 0.02}}, "ground_state": {"method": "r²SCAN", "program": "our DFT code", "energy_above_hull_meV_per_atom": 0, "magnetic_order": "none"}, "notes_on_the_results": {"notes": ["Within 1.5 eV of the Fermi level the density of states, per eV and atom and averaged over about 0.1 eV, is highest (0.80) at +0.65 eV. Within 1.5 eV of the Fermi level it is lowest (0.021) at −0.15 eV."]}, "run_times": {"this_property": ["Our DFT code, r²SCAN single point with density of states (22 atoms, 6×6×6 k-mesh, 11×11×11 k-mesh for the density of states): 36 s on 16 vCPUs (AMD EPYC)."]}}